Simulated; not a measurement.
{"property": "core-level binding energies and their shifts (XPS)", "surface": "amorphous SiO₂ with 4.1 OH per nm²", "species": "What this step leaves on the surface.", "step": "First ligand exchange, on amorphous SiO₂ with 4.1 OH per nm²: SiH₂I₂ binds at O–H and loses I as HI", "equation": "O–H* + SiH₂I₂ → O–SiH₂I* + HI", "notation": "A star marks what is bound to the surface.", "molecules": ["SiH₂I₂, diiodosilane", "HI, hydrogen iodide"], "structure_from": "r²SCAN+rVV10 in our DFT code relaxed it, after a search with a learned potential. In that functional the step's energy is -0.60 eV, where a negative one is downhill. That doesn't show that the step occurs, and the product may have lower forms.", "series": ["Core levels after a step on several surfaces: SiH₂I₂ binds at X–H and loses I as HI, changing the surface", "Core levels after a step on amorphous SiO₂ with 4.1 OH per nm²: SiH₂L₂ binds at O–H and loses L as HL, changing the ligand L", "Core levels after a step on amorphous SiO₂ with 4.1 OH per nm²: a precursor of Si binds at O–H and loses I as HI, changing the rest of the precursor", "Core levels after a step on amorphous SiO₂ with 4.1 OH per nm²: SiH₂I₂ binds at O–H and loses L as HL, changing which ligand L reacts", "Core levels after a step on amorphous SiO₂ with 4.1 OH per nm²: SiH₂I₂ loses one I after another, the first as it arrives from the gas, changing the number of ligands already lost"], "slab": "The slab was cut from a glass that the learned potential PET-MAD-S 1.6 quenched from the melt, and that r²SCAN+rVV10 relaxed to zero stress. Its lower part is held, and the cut bonds there are capped with H or OH. That potential chose which silanols to condense, and annealed the top, and r²SCAN+rVV10 then chose among several forms. Here its cell has 60 O, 30 Si, 13 H and I in all, on 1.45 nm², which makes 0.69 of the added species per nm². This is one patch of 1.5 nm² of one glass, whose sites differ from each other and from other patches'. It has strained small rings, and hollows about 5 Å deep. The clean face is metastable, as a rearranged form of a slab of 101 atoms lies about 1.6 eV lower in r²SCAN+rVV10.", "definition": "A binding energy is the energy that takes one electron out of that atom's core shell, with the other electrons relaxed and the nuclei held, as in the main line of an X-ray photoelectron spectrum (XPS). It counts from the clean face's vacuum level, with the substrate's own lines held where they are on the clean face, as spectra are aligned in practice. A measured spectrum counts from the sample's Fermi level, and so lies several eV lower, so it's the distances between the lines here, the substrate's included, that compare with one. A shift is this line less the other, so that a positive one is a higher binding energy. Its initial-state part is the change in the depth of the shell's Kohn–Sham level without a hole, and its final-state part is the rest, which is negative where the hole is better screened. Satellites, multiplets and vibrations are left out.", "method": "Plane-wave PAW DFT in VASP 6.6.1, in r²SCAN, HSE06 and PBEsol, all on that one structure, with a cutoff of 450 eV, real-space projectors, Gaussian smearing of 0.05 eV, the Γ point, and the Coulomb kernel cut off across the vacuum. The PAW files are O, Si_GW, H and I. Each energy is the difference of two self-consistent total energies, with and without the hole (ΔSCF). The hole is spherical and has no spin, and the rest of the core is frozen. The runs have no spin. The electron leaves the slab. Our own classical correction turns the thin slab, with a hole in every cell, into a thick solid with one hole. It treats the hole as a charge in a layered dielectric (after Komsa and Pasquarello, Phys. Rev. Lett. 110, 095505, 2013), whose permittivity is the slab's own answer to a field in r²SCAN. With a hole the bands' fillings are held, with few or no empty bands, so VASP's warnings of too few bands and of their order are expected. The energy is minimised until a step gains under 3 meV, or for at most 16 steps (twice, if those still gain over 30), in PBEsol from the ground state's orbitals, and then in each other functional from the last one's. That aims at the state which grows out of the ground state, though where the hole pulls an empty level down, electrons can drift into it. Charges are Bader's, from critic2, and count the hole's own. They're only a rough guide to a shift, since a hole makes its atom's basin swell, and the border between two atoms of one element moves easily. So a species' gain of Bader electrons overstates what the hole draws from the slab, most of all where its atom is bonded to the surface. A bond here is a distance within about 0.4 Å of the sum of two covalent radii. For H that is 0.3 Å, so a line's fragment may be named without an H that bridges to the surface.", "scale": "The calculation gives only differences, so each functional is made to match one measured line of each element, which no shift depends on: Si 2p3/2 at 107.1 eV in SiH4 gas (our estimate from the 107.3 eV that Ozaki et al., 2016 give for Si 2p, which we take for the doublet's centre); I 3d5/2 at 627.56 eV in HI gas (as given by Beach, 1985); O 1s at 539.9 eV in H2O gas (as given by Ozaki et al., 2016).", "known_errors": "Our lab check was on OH, water and small molecules on oxides, half of them on TiO₂. r²SCAN missed 14 measured shifts between two lines of one element in one sample by 0.30 eV on average, or 11% of their mean size (HSE06 by 0.31 eV and PBEsol by 0.29 eV), and by 1.1 at most, and had the right sign in 14 of the 14 of 0.2 eV or more. It missed 4 distances between lines of unlike elements by 0.34 eV on average, or 0.16% (HSE06 by 0.26 eV and PBEsol by 0.53 eV), and by 0.5 at most. That met our own marks. It had no case like this one, with such a species on this sort of substrate, so these values' errors may be larger. On the molecules by which we chose the PAW files, r²SCAN's shifts differed on average from those of all-electron PySCF, whose whole core relaxes, by 0.18 eV for Si (7%; 6 molecules; 0.11 eV in the final-state part alone), 0.05 eV for I (1%; 3 molecules; 0.32 eV in the final-state part alone) and 0.03 eV for O (2%; 8 molecules; 0.05 eV in the final-state part alone). In tests on a few insulators and semiconductors, a line moved by 0.03 eV on average and 0.16 at most with the holes twice as far apart, at the same coverage (21 holes, in PBEsol); by 0.03 eV on average and 0.10 at most with a thicker slab (9 holes, in PBEsol); by 0.01 eV on average and 0.08 at most with a finer k-mesh (15 holes, in PBEsol); by 0.03 eV on average and 0.13 at most with a cutoff of 600 eV and exact projectors (9 holes, in r²SCAN). Between our thin slabs of one compound, the distance of the substrate's own lines from each other varies by up to about 0.4 eV (0.7 in SrTiO₃). No shift of a surface species from a free molecule was checked against measurements, and such a one also has the error of the face's vacuum level. The lines are for this coverage, and include the field of the species in the other cells. In three PBEsol tests outside metals, a quarter of the coverage moved a line by 0.14 to 0.37 eV, or 14 to 27% of the species' change to the vacuum level. A line also depends on its structure: bonds 0.02 Å shorter moved one molecule's Hf 4f by 0.22 eV.", "substrate": {"about": "Its own lines are of a hole on one atom near the clean slab's middle, which is only 5 Å under its outermost atoms, moved by their initial-state shifts to the mean of that element's atoms there.", "binding_energy_eV": {"Si 2p3/2": {"r²SCAN": 108.86, "HSE06": 108.91, "PBEsol": 108.59}, "O 1s": {"r²SCAN": 538.2, "HSE06": 538.17, "PBEsol": 538.16}}, "standard_deviation_of_those_atoms'_levels_in_r²SCAN_eV": {"Si": 0.18, "O": 0.16}, "electronic_permittivity_in_the_slab's_middle_in_r²SCAN": 2.3, "change_of_the_vacuum_level_from_the_clean_face's_in_r²SCAN_eV": 0.09}, "lines": [{"line": "Si 2p3/2", "atom": "Si1", "which_is": "Si in H2ISi, bonded to 2 H and I, and to O of the surface", "atoms_like_it_with_itself": 1, "bond_lengths_ang": {"H": [1.47, 1.48], "I": [2.46], "surface O": [1.62]}, "height_over_the_clean_face's_outermost_heavy_atom_ang": 0.4, "binding_energy_eV": {"r²SCAN": 107.98, "HSE06": 108.02, "PBEsol": 107.84}, "shifts": [{"from": "the substrate's own line", "eV": {"r²SCAN": -0.88, "HSE06": -0.89, "PBEsol": -0.75}, "initial-state_part_in_r²SCAN_eV": -0.57, "final-state_part_in_r²SCAN_eV": -0.31}, {"from": "free SiH2I2's Si bonded to 2 H and 2 I", "eV": {"r²SCAN": -0.05, "HSE06": -0.05, "PBEsol": -0.13}, "initial-state_part_in_r²SCAN_eV": 0.13, "final-state_part_in_r²SCAN_eV": -0.18}], "in_r²SCAN": {"bader_charge_without_and_with_the_hole_e": [2.69, 1.85], "species'_gain_of_bader_electrons_with_the_hole": 0.23, "correction_for_the_hole's_images_already_included_eV": 2.35}}, {"line": "I 3d5/2", "atom": "I2", "which_is": "I in H2ISi, bonded to Si", "atoms_like_it_with_itself": 1, "bond_lengths_ang": {"Si": [2.46]}, "hydrogen_bonds": ["accepted from O, 2.71 Å from the H"], "height_over_the_clean_face's_outermost_heavy_atom_ang": -0.3, "binding_energy_eV": {"r²SCAN": 626.34, "HSE06": 626.35, "PBEsol": 626.32}, "shifts": [{"from": "free SiH2I2's I bonded to Si", "eV": {"r²SCAN": -0.29, "HSE06": -0.3, "PBEsol": -0.33}, "initial-state_part_in_r²SCAN_eV": 0.29, "final-state_part_in_r²SCAN_eV": -0.58}], "in_r²SCAN": {"bader_charge_without_and_with_the_hole_e": [-0.57, 0.14], "species'_gain_of_bader_electrons_with_the_hole": 0.13, "correction_for_the_hole's_images_already_included_eV": 2.33}}, {"line": "O 1s", "atom": "O3", "which_is": "surface O bonded to Si, and to Si of the species", "atoms_like_it_with_itself": 1, "bond_lengths_ang": {"Si": [1.61], "species Si": [1.62]}, "height_over_the_clean_face's_outermost_heavy_atom_ang": -0.4, "binding_energy_eV": {"r²SCAN": 538.29, "HSE06": 538.24, "PBEsol": 538.27}, "shifts": [{"from": "the substrate's own line", "eV": {"r²SCAN": 0.08, "HSE06": 0.07, "PBEsol": 0.11}, "initial-state_part_in_r²SCAN_eV": 0.1, "final-state_part_in_r²SCAN_eV": -0.02}], "in_r²SCAN": {"bader_charge_without_and_with_the_hole_e": [-1.63, -0.91], "correction_for_the_hole's_images_already_included_eV": 2.28}}], "agreement_of_the_functionals": {"shifts_whose_sign_they_agree_on": 2, "shifts_whose_sign_they_disagree_on": 0, "other_shifts_within_0.1_eV_of_zero_in_one_or_more": 2, "their_mean_span": "0.07 eV, or 22% of the shifts' mean size"}, "clean_face's_top_atoms'_binding_energies_in_r²SCAN_eV": ["O bonded to H and Si, 0.0 Å deep: 537.80", "O bonded to H and Si, 0.4 Å deep: 538.92", "Si bonded to 4 O, 1.7 Å deep: 108.88", "O bonded to 2 Si, 2.8 Å deep: 538.15"], "structure": {"about": "In Å, with z along the outward normal. The atoms with lines are numbered, and the rest of the species and the slab's nearest atoms follow.", "cell_ang": [[12.048, 0.0, 0.0], [-0.184, 12.041, 0.0], [0.0, 0.0, 23.0]], "atoms": ["Si1 0.00 0.00 0.00", "I2 1.29 1.97 -0.72", "O3 -1.43 -0.03 -0.75", "H 0.81 -1.18 -0.37", "H -0.22 0.12 1.45", "Si -2.29 -0.21 -2.10", "O -3.84 0.03 -1.77", "O -1.85 0.92 -3.16", "O -2.01 -1.73 -2.68", "H -0.72 3.79 -0.66", "O 1.94 -3.45 -1.69", "O 2.42 -1.32 -3.30", "Si 3.03 -2.67 -2.62"]}, "run_times": ["the ground state of a slab in VASP, in PBEsol and then r²SCAN and then HSE06, with its answer to a field (104 atoms): 882 s on 16 vCPUs (AMD EPYC).", "a core hole of a slab in VASP, in PBEsol and then r²SCAN and then HSE06, 3 runs (104 atoms): 710 to 720 s each on 16 vCPUs (AMD EPYC)."]}